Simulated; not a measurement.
{"formula": "Ca3WO6", "space_group": "C2/m", "property": "spin–orbit splittings at the band edges", "method": {"name": "r²SCAN with spin–orbit coupling", "program": "dft", "known_error": "In our tests on 11 semiconductors with no atom heavier than tellurium, r²SCAN's split-off energies were typically 5% under the measured ones (in Carrier and Wei, arXiv:cond-mat/0403409), while its gaps are usually too narrow, and its spin splittings have had only one test against measurement (Sakano et al., arXiv:1205.3005)."}, "notes": ["The bands, and so the gap, were made self-consistent with spin–orbit coupling, with no atom moved.", "The crystal has an inversion, which with time reversal keeps every level twofold, so no band's spins are split.", "Coordinates of k are in the reciprocal axes of the conventional cell.", "The remaining notes are on the crystal's structure and ground state.", "In a wide-gap oxide of Ti, V, Nb, Ta, Mo or W, the gap in r²SCAN is typically 0 to 15% below the measured edge of absorption, by our tests."], "caution": "The crystal's structure or ground state is in some doubt; see the notes after the results.", "structure": {"cell": {"a": 9.716, "b": 5.713, "c": 5.663, "beta": 123.69}, "sites": [["Ca", "2a", 0, 0, 0], ["Ca", "4i", 0.2467, 0, 0.7169], ["W", "2d", 0, 0.5, 0.5], ["O", "4i", 0.2813, 0, 0.1568], ["O", "8j", 0.0703, 0.2652, 0.3455]], "relaxed_in": "r²SCAN", "starting_structure": "a calculated one from the Alexandria database"}, "values": {"r²SCAN_gap_without_the_coupling_eV": 3.55, "r²SCAN_gap_with_the_coupling_eV": 3.52, "valence_top_at": "near k = (0.67, 0.25, 0)", "conduction_bottom_at": "zone-boundary point k = (1, 0, 0)", "valence_spin_splitting_meV": 0, "valence_spin_splitting_coefficient_α_eV_Å": 0, "conduction_spin_splitting_meV": 0, "conduction_spin_splitting_coefficient_α_eV_Å": 0}, "measured": ["Measured on Ca3WO6 (P21/c): band gap 3.6 eV (powder, diffuse reflectance)."], "ground_state": {"method": "r²SCAN", "program": "dft", "energy_above_hull_meV_per_atom": 44, "magnetic_order": "none"}, "notes_on_the_results": {"notes": ["Without the coupling, neither edge is a threefold level that lies clear of the other bands, so no split-off energy is given.", "The remaining notes are on the crystal's structure and ground state.", "The crystal lies 44 meV per atom above another structure of this formula, one from the Materials Project in space group R-3.", "Another structure of this formula, a measured one (COD 1563081) in space group P2_1/c, lies 35 meV per atom below the crystal."]}, "run_times": {"this_property": ["r²SCAN+SOC single point with band energies (10 atoms, 4×4×4 k-mesh, with a search for the band edges over many further k-points): 9 s on 16 vCPUs (AMD EPYC)."]}}